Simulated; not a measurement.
{"material": "amorphous SiO₂/largely crystalline HfO₂ with an oxide layer of Tb", "family": "dipole layers between amorphous silica and largely crystalline hafnia", "design": {"dopant": "Tb", "codopant": null, "share": 50}, "added_cations_1e14_per_cm2": {"Tb": 7.26}, "method": "Learned potentials made this structure. NEP89 quenched the two films, and PET-MAD relaxed them, and then, with every mass set to 25 u, melted the middle of the stack at 5000 K, held it at 3200 K for 4.5 ps, cooled it to 1400 K in 9 ps and then to 100 K, and relaxed it. r²SCAN in our DFT code at 500 eV (PAW, Γ point, dipole correction) then relaxed it for up to 12 steps, towards 0.12 eV/Å. Atoms tagged 0 stayed where the potentials put them, and those tagged 2 moved as one body. The undoped stacks' and crystalline oxides' values were calculated beforehand in our DFT code, with the same PAW files. A threshold shift is the vacuum step of a blank, which is the same stack with a layer of HfO₂, less this stack's. The learned potential is poor for open 4f shells, so it melted Y in place of Tb, and only the DFT relaxation tells the two apart. There Tb is trivalent, with its 4f electrons held in the core, so their levels are left out of the gap.", "check_against_measurements": "This method missed its check: for six elements, differences between mean shifts were 0.32 V off, where 0.25 was allowed and predicting no change gives 0.44. That supports a large change's direction, and not its size. The other quantities are unchecked. No measured shift was compared for Tb.", "limits": "There is no silicon channel, gate metal or fixed charge, and the layer was put at the interface by hand. The potentials have no explicit long-range electrostatics. PET-MAD's energies favour large dipoles more than r²SCAN's do, so it probably exaggerates differences between layers. The slab's free faces can set its gap. The melt's height is fixed by an assumed volume for each oxide, which the added thickness mostly repeats.", "note": "This is one small glass. Its step scatters from glass to glass by 0.6 to 1.2 V, depending on the layer, so only the mean of many is a prediction. A state's shares are as our DFT code divides it among the atoms, and another division would give other shares.", "caution": "Some of these results are doubtful; see the notes after them.", "zero_of_the_shifts": "The blank only adds HfO₂ to HfO₂, which should shift nothing, yet its vacuum step lies 0.26 ± 0.05 V from that of the stack with no layer, for an unknown cause. So the zero of these shifts is unsure by about that much, and those from the blank were mostly more negative than the measured ones.", "threshold_shift_of_all_cells_V": {"mean": -0.387, "standard_error": 0.08, "cells": 128, "mean_from_the_stack_with_no_layer": -0.123}, "r2SCAN": {"vacuum_step_hafnia_less_silica_eV": -0.814, "slab_gap_eV": 3.934, "highest_filled_state_shares": {"O": 0.94, "Si": 0.0, "Hf": 0.02, "Tb": 0.03}, "lowest_empty_state_shares": {"O": 0.57, "Si": 0.02, "Hf": 0.17, "Tb": 0.23}, "threshold_shift_V": -0.476, "largest_force_left_eV_per_angstrom": 0.06, "dopants": {"Tb": {"effective_coordination_number": 5.52, "oxygen_bond_angstrom": 2.267, "share_of_its_oxygens_on_Si": 0.06, "share_of_its_oxygens_on_Hf": 0.94}}, "Si_O_Si_bridges": 46, "oxygens_on_one_Si": 4, "O_O_bonds": 0}, "structure_from_the_learned_potentials": {"cell_angstrom": [10.5, 10.5, 29.0], "elements": "O Si O Si O O O Si Si Si Si O O O O O O O Si O O O O O O O O Si Si O O O Si Si Si Si O O O O O Si O Si Si O O Si O O O Si Si Si O O Si O O O O O O O O O O Si Si O O Si O O O Hf Hf O O O O Hf Hf O O Hf O O O Hf Hf O Hf O O O O O O Hf Hf Hf O Hf Hf O O O O O O O O O Hf Hf Hf O O O O Hf Hf O O O Hf O O Hf O Hf Hf O Hf O O O O Hf O O O O O O Tb O Tb O O Tb O O O O Tb O O Tb Tb Tb O Tb", "tags": "00011100100010000111001100100010110000110000111000011111110011111011111012211122112222122111112111222211121111111112222122222211112121212212222211111111111111111111", "positions_angstrom": [[5.39, 8.342, 5.706], [2.246, 3.444, 5.79], [2.34, 6.485, 7.774], [2.177, 8.809, 11.587], [9.143, 5.141, 10.603], [5.191, 0.137, 11.786], [1.194, 2.421, 5.072], [0.856, 8.887, 6.288], [7.935, 4.237, 9.963], [4.861, 2.137, 6.404], [2.404, 6.354, 6.145], [0.125, 1.775, 7.397], [6.797, 0.38, 9.718], [1.341, 10.381, 5.851], [5.27, 7.155, 8.021], [6.27, 3.005, 6.416], [5.158, 4.375, 8.264], [3.168, 3.677, 9.706], [1.339, 1.423, 11.156], [5.387, 7.647, 15.127], [3.773, 2.955, 5.497], [7.704, 4.504, 8.3], [7.498, 1.399, 11.95], [4.096, 4.592, 11.9], [3.962, 6.274, 5.776], [1.108, 8.76, 7.886], [2.264, 8.198, 10.082], [6.443, 4.4, 7.269], [5.823, 9.786, 6.319], [7.312, 9.922, 5.73], [5.877, 3.222, 13.27], [1.628, 7.661, 5.55], [6.466, 7.248, 13.942], [5.7, 4.511, 12.34], [0.986, 2.712, 8.377], [5.941, 8.342, 8.877], [6.418, 5.698, 6.277], [5.719, 9.681, 7.948], [1.85, 10.442, 11.599], [9.166, 10.5, 10.406], [4.353, 1.982, 7.955], [0.433, 1.247, 5.894], [5.031, 0.62, 5.846], [8.786, 10.09, 6.283], [8.885, 1.484, 11.078], [5.218, 8.41, 10.306], [1.285, 8.078, 12.68], [1.553, 7.498, 8.787], [9.752, 8.802, 6.02], [9.444, 0.815, 5.431], [1.853, 4.984, 5.454], [2.782, 3.942, 11.254], [0.182, 5.124, 10.094], [5.156, 9.002, 11.807], [10.345, 1.764, 11.749], [2.4, 2.455, 11.895], [6.178, 1.15, 10.99], [5.344, 2.393, 10.343], [0.121, 3.906, 9.024], [8.699, 10.322, 7.899], [7.551, 8.416, 9.237], [7.899, 7.04, 14.619], [5.963, 5.855, 13.233], [0.391, 6.573, 9.421], [1.414, 1.673, 9.57], [2.088, 3.343, 7.388], [1.389, 4.822, 11.193], [8.08, 9.972, 9.314], [4.543, 3.107, 9.093], [6.671, 4.568, 10.97], [5.684, 6.091, 18.092], [5.295, 6.881, 6.419], [5.816, 9.243, 18.122], [7.678, 0.649, 23.924], [7.349, 9.399, 22.11], [4.681, 5.87, 19.84], [7.164, 0.634, 18.332], [0.692, 7.702, 20.257], [10.118, 0.654, 23.873], [4.821, 9.405, 21.914], [8.521, 2.21, 17.913], [1.587, 4.673, 15.019], [0.987, 4.149, 22.399], [2.427, 4.148, 23.926], [4.868, 7.653, 23.872], [8.823, 5.899, 23.499], [8.777, 4.19, 19.723], [7.677, 4.149, 23.928], [2.1, 2.399, 22.112], [9.745, 2.384, 19.757], [7.162, 7.716, 18.669], [3.144, 5.794, 14.223], [4.708, 2.462, 19.819], [0.524, 9.301, 18.166], [2.428, 0.648, 23.925], [5.893, 0.659, 20.203], [0.618, 2.364, 18.246], [0.698, 0.551, 20.16], [7.35, 2.4, 22.112], [3.572, 5.898, 23.5], [3.573, 9.397, 23.499], [6.237, 4.15, 22.401], [1.328, 0.871, 16.247], [9.845, 5.969, 19.8], [9.765, 9.396, 19.808], [2.1, 9.399, 22.111], [2.953, 9.474, 14.844], [5.932, 7.593, 20.285], [2.864, 4.268, 16.445], [0.714, 4.238, 20.288], [8.272, 2.206, 14.845], [6.0, 4.221, 20.261], [3.587, 4.209, 19.39], [2.874, 7.178, 16.548], [1.67, 0.522, 18.2], [0.986, 0.649, 22.4], [8.823, 2.399, 23.501], [10.118, 4.154, 23.87], [10.072, 2.406, 21.915], [8.643, 0.679, 19.956], [7.678, 7.649, 23.925], [0.987, 7.649, 22.397], [8.823, 9.399, 23.5], [2.427, 7.647, 23.924], [10.071, 9.408, 21.914], [10.071, 5.908, 21.914], [6.36, 2.342, 15.089], [3.093, 9.552, 17.883], [6.622, 0.589, 16.379], [1.931, 7.78, 18.202], [2.1, 5.897, 22.111], [2.36, 7.638, 14.386], [6.237, 7.649, 22.4], [5.882, 2.34, 18.281], [6.236, 0.648, 22.399], [0.622, 6.158, 18.164], [7.35, 5.898, 22.113], [10.118, 7.654, 23.87], [8.621, 7.616, 20.11], [3.572, 2.398, 23.501], [4.822, 2.405, 21.917], [4.867, 4.153, 23.872], [4.868, 0.65, 23.872], [4.821, 5.908, 21.916], [10.386, 4.409, 16.194], [3.288, 1.193, 19.286], [10.007, 2.26, 16.01], [0.717, 6.645, 14.949], [4.393, 9.494, 19.732], [6.22, 4.071, 16.096], [1.192, 2.882, 14.378], [9.381, 6.345, 15.994], [3.338, 7.348, 19.538], [8.334, 9.33, 18.241], [4.501, 1.276, 15.081], [3.663, 8.592, 12.3], [7.161, 4.133, 18.193], [8.46, 2.682, 10.046], [6.298, 8.428, 12.79], [4.806, 9.726, 16.116], [2.529, 1.096, 14.406], [1.709, 4.22, 18.32], [8.367, 6.198, 17.948], [4.603, 5.655, 16.008]]}, "structure_after_r2SCAN": {"cell_angstrom": [10.5, 10.5, 29.0], "elements": "O Si O Si O O O Si Si Si Si O O O O O O O Si O O O O O O O O Si Si O O O Si Si Si Si O O O O O Si O Si Si O O Si O O O Si Si Si O O Si O O O O O O O O O O Si Si O O Si O O O Hf Hf O O O O Hf Hf O O Hf O O O Hf Hf O Hf O O O O O O Hf Hf Hf O Hf Hf O O O O O O O O O Hf Hf Hf O O O O Hf Hf O O O Hf O O Hf O Hf Hf O Hf O O O O Hf O O O O O O Tb O Tb O O Tb O O O O Tb O O Tb Tb Tb O Tb", "tags": "00011100100010000111001100100010110000110000111000011111110011111011111012211122112222122111112111222211121111111112222122222211112121212212222211111111111111111111", "positions_angstrom": [[5.39, 8.342, 5.706], [2.246, 3.444, 5.79], [2.34, 6.485, 7.774], [2.111, 8.877, 11.519], [9.112, 5.18, 10.581], [5.097, 0.202, 11.694], [1.194, 2.421, 5.072], [0.856, 8.887, 6.288], [7.893, 4.281, 9.969], [4.861, 2.137, 6.404], [2.404, 6.354, 6.145], [0.125, 1.775, 7.397], [6.782, 0.434, 9.688], [1.341, 10.381, 5.851], [5.27, 7.155, 8.021], [6.27, 3.005, 6.416], [5.158, 4.375, 8.264], [3.129, 3.678, 9.679], [1.305, 1.479, 11.127], [5.003, 7.814, 14.974], [3.773, 2.955, 5.497], [7.704, 4.504, 8.3], [7.45, 1.407, 11.945], [4.018, 4.749, 11.802], [3.962, 6.274, 5.776], [1.108, 8.76, 7.886], [2.277, 8.223, 10.043], [6.443, 4.4, 7.269], [5.823, 9.786, 6.319], [7.312, 9.922, 5.73], [5.7, 3.317, 13.149], [1.628, 7.661, 5.55], [6.212, 7.396, 13.924], [5.606, 4.642, 12.275], [0.986, 2.712, 8.377], [5.941, 8.342, 8.877], [6.418, 5.698, 6.277], [5.719, 9.681, 7.948], [1.82, 10.51, 11.55], [9.133, 10.535, 10.409], [4.353, 1.982, 7.955], [0.433, 1.247, 5.894], [5.031, 0.62, 5.846], [8.786, 10.09, 6.283], [8.838, 1.516, 11.081], [5.17, 8.432, 10.277], [1.12, 8.162, 12.518], [1.553, 7.498, 8.787], [9.752, 8.802, 6.02], [9.444, 0.815, 5.431], [1.853, 4.984, 5.454], [2.734, 4.013, 11.211], [0.142, 5.152, 10.064], [5.056, 9.076, 11.752], [10.314, 1.806, 11.718], [2.341, 2.534, 11.882], [6.145, 1.194, 10.963], [5.34, 2.455, 10.324], [0.121, 3.906, 9.024], [8.699, 10.322, 7.899], [7.539, 8.439, 9.258], [7.585, 7.272, 14.718], [5.834, 5.98, 13.18], [0.361, 6.593, 9.38], [1.423, 1.675, 9.546], [2.088, 3.343, 7.388], [1.341, 4.877, 11.162], [8.056, 10.003, 9.314], [4.518, 3.122, 9.081], [6.623, 4.668, 10.94], [5.283, 6.378, 17.961], [5.295, 6.881, 6.419], [5.416, 9.534, 18.0], [7.212, 0.97, 23.78], [6.883, 9.72, 21.966], [4.244, 6.163, 19.697], [6.753, 0.924, 18.228], [0.255, 8.013, 20.099], [9.652, 0.975, 23.729], [4.355, 9.726, 21.77], [8.103, 2.515, 17.797], [1.239, 4.867, 14.805], [0.521, 4.47, 22.255], [1.961, 4.468, 23.781], [4.402, 7.974, 23.728], [8.357, 6.22, 23.355], [8.35, 4.473, 19.639], [7.211, 4.47, 23.784], [1.634, 2.72, 21.967], [9.323, 2.678, 19.623], [6.749, 8.0, 18.555], [2.849, 5.956, 14.08], [4.269, 2.767, 19.663], [0.114, 9.614, 18.025], [1.962, 0.969, 23.781], [5.468, 0.98, 20.069], [0.207, 2.644, 18.112], [0.259, 0.862, 20.027], [6.884, 2.721, 21.968], [3.106, 6.219, 23.356], [3.107, 9.718, 23.355], [5.771, 4.471, 22.256], [1.001, 1.152, 16.131], [9.398, 6.268, 19.668], [9.342, 9.692, 19.67], [1.634, 9.72, 21.967], [2.577, 9.682, 14.711], [5.486, 7.901, 20.139], [2.487, 4.431, 16.247], [0.294, 4.584, 20.116], [7.94, 2.425, 14.725], [5.549, 4.515, 20.112], [3.17, 4.518, 19.16], [2.482, 7.387, 16.447], [1.271, 0.82, 18.086], [0.52, 0.97, 22.256], [8.357, 2.72, 23.357], [9.652, 4.475, 23.725], [9.606, 2.727, 21.771], [8.21, 0.976, 19.826], [7.212, 7.97, 23.78], [0.521, 7.97, 22.253], [8.357, 9.72, 23.356], [1.961, 7.968, 23.779], [9.605, 9.729, 21.769], [9.605, 6.229, 21.77], [6.04, 2.535, 15.024], [2.68, 9.828, 17.727], [6.284, 0.803, 16.258], [1.527, 8.094, 18.071], [1.634, 6.218, 21.966], [2.089, 7.803, 14.291], [5.771, 7.97, 22.255], [5.434, 2.601, 18.113], [5.77, 0.969, 22.254], [0.153, 6.519, 17.977], [6.884, 6.219, 21.969], [9.652, 7.975, 23.726], [8.18, 7.928, 20.005], [3.106, 2.719, 23.357], [4.356, 2.726, 21.772], [4.401, 4.474, 23.728], [4.402, 0.971, 23.727], [4.355, 6.228, 21.771], [10.117, 4.65, 16.106], [2.866, 1.466, 19.181], [9.666, 2.503, 15.89], [0.404, 6.838, 14.755], [3.975, 9.789, 19.597], [5.867, 4.29, 15.967], [0.787, 3.092, 14.196], [9.163, 6.621, 16.015], [2.901, 7.632, 19.405], [7.927, 9.612, 18.117], [4.169, 1.479, 14.949], [3.571, 8.669, 12.263], [6.746, 4.418, 18.088], [8.413, 2.729, 10.074], [6.194, 8.549, 12.752], [4.453, 9.944, 15.977], [2.187, 1.305, 14.284], [1.252, 4.547, 18.098], [7.97, 6.457, 17.901], [4.239, 5.819, 15.917]]}, "notes_on_the_results": {"known_limit": "Where our DFT code holds a lanthanide's 4f shell in the core, it uses pslibrary's PAW files with an added f projector. That projector was set by agreement with VASP, so a repeat in VASP isn't wholly independent. "}, "run_times": ["melt and quench of 2 cells with the learned potential PET-MAD, 64 runs (164 atoms): 2,140 to 5,360 s each on 4 vCPUs (AMD EPYC, Intel Xeon).", "r²SCAN relaxation in our DFT code, 128 runs (164 atoms): 125 to 1,209 s each on 16 vCPUs (AMD EPYC, Intel Xeon).", "HSE06 single point in our DFT code, 4 runs (164 atoms): 485 to 1,834 s each on 16 vCPUs (AMD EPYC, Intel Xeon)."]}